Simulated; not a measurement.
{"formula": "Na3HoEr2Te6", "space_group": "C2/m", "property": "relaxed structure and formation energy", "method": {"name": "r²SCAN+rVV10", "program": "our DFT code"}, "notes": ["A learned potential took the relaxation's first steps, and DFT finished it. No distortion of lower symmetry was looked for, except any that an order of spins or orbitals brings, so the crystal may be unstable against one.", "The values with spin–orbit coupling rest on a further run, with no atom moved. All the others leave it out. In our tests on six compounds, our DFT code and VASP differed by 0.01 eV per atom on average in the coupling's effect on the formation energy.", "The hull is built from a list of measured and predicted phases of these elements, in the same method. Most of those were relaxed by a learned potential and then loosely by DFT, which in a few left the potential's cell as it was.", "A label such as Na1 counts that element's sites, in the structure's order.", "The formation energy is relative to bcc Na, hcp Ho (taken without spin, though weak 5d moments would lower that metal by about 20 meV per atom in r²SCAN with 4f frozen), hcp Er (taken without spin, though weak 5d moments would lower that metal by about 20 meV per atom in r²SCAN with 4f frozen) and trigonal Te.", "Our list of phases has no other structure of this formula, so none was compared.", "Ho and Er are calculated as trivalent, with their 4f electrons held in the core, so those moments and levels are left out. Their PAW files are pslibrary's, regenerated with an added f projector that was set by agreement with VASP.", "Holding 4f in the core leaves false steps in formation energy from one lanthanide to the next. The energy above the hull mostly cancels these steps. A frozen 4f shell overstates the lanthanides' contraction. In our r²SCAN tests against measured cells, insulators' volumes were typically 2% too large with Pr or Nd and 1 to 2% too small with Dy to Tm, against 0.5% too large with Y, La or Lu.", "The gap in r²SCAN+rVV10 is typically 20 to 30% too narrow, by our tests.", "With spin–orbit coupling a gap in r²SCAN+rVV10 is usually too narrow, so it needn't be nearer the real one than the gap without.", "Its values with spin–orbit coupling are our DFT code's without it, plus the changes that VASP finds in r²SCAN, since our DFT code can't add it with our PAW files that hold 4f electrons in the core."], "structure": {"cell": {"a": 7.553, "b": 13.079, "c": 7.838, "beta": 108.74}, "sites": [["Na", "2a", 0, 0, 0], ["Na", "4g", 0, 0.3337, 0], ["Ho", "2d", 0, 0.5, 0.5], ["Er", "4h", 0, 0.1668, 0.5], ["Te", "4i", 0.2436, 0, 0.7334], ["Te", "8j", 0.245, 0.3329, 0.7335]], "relaxed_in": "r²SCAN+rVV10", "before_relaxation": {"source": "a calculated one from the Alexandria database", "space_group": "C2/m", "cell": {"a": 7.626, "b": 13.208, "c": 7.981, "beta": 108.57}, "sites": [["Na", "2a", 0, 0, 0], ["Na", "4g", 0, 0.3333, 0], ["Ho", "2d", 0, 0.5, 0.5], ["Er", "4h", 0, 0.1667, 0.5], ["Te", "4i", 0.2426, 0, 0.7304], ["Te", "8j", 0.2439, 0.3329, 0.7303]]}}, "values": {"formation_energy_eV_per_atom": -1.555, "energy_above_hull_meV_per_atom": 0, "band_gap_eV": 1.47, "gap_is_direct": false, "least_direct_gap_eV": 2.13, "density_g_per_cm3": 6.04, "volume_Å3_per_atom": 30.55, "magnetic_order_without_4f_moments": "none", "formation_energy_with_spin_orbit_eV_per_atom": -1.541, "band_gap_with_spin_orbit_eV": 1.16, "least_direct_gap_with_spin_orbit_eV": 1.99, "dimensions_of_bonding": 3, "is_polar": false, "nearest_neighbours_Å": {"Er–Te": 3.05, "Ho–Te": 3.06, "Na–Te": 3.2}, "neighbours": {"Na1": "6 Te at 3.20 Å [NaTe₆ octahedron, angles 86 to 94°]", "Na2": "6 Te (4 at 3.20 and 2 at 3.21 Å) [NaTe₆ octahedron, angles 86 to 94°]", "Ho": "6 Te at 3.06 Å [HoTe₆ octahedron]", "Er": "6 Te at 3.05 Å [ErTe₆ octahedron]", "Te1": "2 Er at 3.05 Å, 1 Ho at 3.06 Å and 3 Na at 3.20 Å", "Te2": "2 Er at 3.05 Å, 1 Ho at 3.06 Å and 3 Na (2 at 3.20 and 1 at 3.21 Å)"}, "lowest_mixture_of_other_formulas": [{"formula": "NaErTe2", "space_group": "R-3m", "share_of_atoms": 0.667, "formation_energy_eV_per_atom": -1.552, "structure_is_by_analogy": true}, {"formula": "NaHoTe2", "space_group": "R-3m", "share_of_atoms": 0.333, "formation_energy_eV_per_atom": -1.561, "structure_is_by_analogy": true}], "energy_above_that_mixture_meV_per_atom": 0}, "notes_on_the_results": {"notes": ["Through its 6 Te, each Na shares edges with 6 Na, 2 Ho and 4 Er, and corners with 2 Ho and 4 Er. Through its 6 Te, Ho shares edges with 6 Na and 6 Er, and corners with 6 Na. Through its 6 Te, Er shares edges with 6 Na, 3 Ho and 3 Er, and corners with 6 Na.", "No moments survive from a start with parallel spins.", "The band gap is indirect, from Γ to the zone-boundary point k = (0, 1, 0). The least direct gap lies at a point near k = (0, 0.8, 0). Here k is in the reciprocal axes of the conventional cell.", "In VASP's r²SCAN, the gap with spin–orbit coupling is 1.19 eV, against 1.50 eV without it. Its band edges weren't searched for again with spin–orbit coupling, so its gap with that may be too wide."], "on_the_method": {"known_error": "On compounds with a large volume per atom in our tests, it missed measured formation enthalpies by 0.06 eV per atom and volumes by 1.7% on average. Its competing phases and elements may have used any of our builds. Put on one zero, their energies agreed within 0.13 meV per atom in nine of ten, but about one magnetic run in fifty ended in another state."}}, "run_times": {"relaxation_and_ground_state": ["The learned potential PET-OMat, first guess at the structure, which DFT may not use (12 atoms): 9 s on 4 vCPUs (AMD EPYC).", "Our DFT code, r²SCAN+rVV10 single point (12 atoms, 3×3×3 k-mesh, spin-polarised): 20 s on 4 vCPUs (Intel Xeon).", "Our DFT code, r²SCAN+rVV10 single point (12 atoms, 96 k-points): 13 s on 16 vCPUs (Intel Xeon).", "Our DFT code, r²SCAN+rVV10 relaxation (12 atoms, 3×3×3 k-mesh, 5 steps): 13 s on 16 vCPUs (Intel Xeon).", "Our DFT code, r²SCAN+rVV10 single point with band energies, 3 runs (12 atoms, 3×3×3 k-mesh): from 10 s (bands at 30 k-points) to 18 s (bands at 62 k-points) on 16 vCPUs (Intel Xeon), summing to 42 s."]}}